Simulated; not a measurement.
{"formula": "Cr3Al2B2", "space_group": "Cmmm", "property": "relaxed structure and formation energy", "method": {"name": "r²SCAN", "program": "dft", "known_error": "On magnetic metals in our tests, it missed measured formation enthalpies by 0.08 eV per atom and volumes by 2% on average. Its competing phases and elements may have used any of our builds. Put on one zero, their energies agreed within 0.13 meV per atom in nine of ten, but about one magnetic run in fifty ended in another state."}, "notes": ["A learned potential took the relaxation's first steps, and DFT finished it. No distortion of lower symmetry was looked for, except any that an order of spins or orbitals brings, so the crystal may be unstable against one.", "The hull is built from a list of measured and predicted phases of these elements, in the same method. Most of those were relaxed by a learned potential and then loosely by DFT, which in a few left the potential's cell as it was.", "In our tests the cohesive energies of 22 transition metals missed by 0.4 eV per atom on average, and a compound carries its elements' errors in proportion.", "The states at the Fermi level are averaged over about 0.1 eV.", "A label such as Cr1 counts that element's sites, in the structure's order.", "Our list of phases has no other structure of this formula, so none was compared.", "r²SCAN puts the magnetic metals Cr, Fe and Co too low in energy beside many of their compounds, so one that has been made can seem unstable, most of all where that element is among its competing phases. In our tests, the formation energies of CoSb, Co₂P, Zr₂Co, HfCo₂, FeGe, FeSi and Cr₃Si lay about 0.1 to 0.2 eV per atom above measured ones, but those of Pt's alloys with Cr or Fe (CrPt₃, FePt, FePt₃ and Fe₃Pt) lay about as far below.", "r²SCAN can give a metal moments that are too large, or that the real one lacks, and can choose the wrong order.", "r²SCAN's large moments on Cr made several metals' volumes over 5% too large in our tests."], "values": {"formation_energy_eV_per_atom": -0.335, "energy_above_hull_meV_per_atom": 11, "cohesive_energy_eV_per_atom": 4.62, "band_gap_eV": 0.0, "states_at_fermi_level_per_eV_per_atom": 0.4, "unenhanced_sommerfeld_coefficient_mJ_per_K2_per_mol_of_atoms": 0.94, "density_g_per_cm3": 5.08, "volume_Å3_per_atom": 10.81, "magnetic_order": "antiferromagnetic", "kind_of_order_is_decided_in_this_method": true, "net_moment_μB_per_formula_unit": 0.0, "dimensions_of_bonding": 3, "is_polar": false, "nearest_neighbours_Å": {"B–B": 1.75, "Cr–B": 2.18, "Al–B": 2.26, "Cr–Al": 2.62}, "neighbours": {"Cr1": "8 Al at 2.64 Å and 4 Cr (2 at 2.94 and 2 at 2.95 Å)", "Cr2": "6 B (4 at 2.18 and 2 at 2.19 Å), 4 Al at 2.62 Å and 6 Cr (2 at 2.70, 2 at 2.94 and 2 at 2.95 Å)", "Al": "1 B at 2.26 Å and 8 Cr (4 at 2.62 and 4 at 2.64 Å)", "B": "2 B at 1.75 Å (114° apart), 6 Cr (4 at 2.18 and 2 at 2.19 Å) and 1 Al at 2.26 Å"}, "shortest_distances_of_other_pairs_Å": {"Al–Al": 2.94}, "lowest_mixture_of_other_formulas": [{"formula": "Cr2AlB2", "space_group": "Cmmm", "share_of_atoms": 0.714, "formation_energy_eV_per_atom": -0.391, "structure_is_from": "the Materials Project"}, {"formula": "CrAl", "space_group": "Pm-3m", "share_of_atoms": 0.286, "formation_energy_eV_per_atom": -0.232, "structure_is_by_analogy": true}], "energy_above_that_mixture_meV_per_atom": 11}, "structure": {"cell": {"a": 2.935, "b": 17.46, "c": 2.952}, "sites": [["Cr", "2a", 0, 0, 0], ["Cr", "4i", 0, 0.185, 0], ["Al", "4j", 0, 0.4065, 0.5], ["B", "4j", 0, 0.2773, 0.5]], "relaxed_in": "r²SCAN", "before_relaxation": {"source": "a calculated one, made by putting other elements into a structure from the Materials Project or the Crystallography Open Database and relaxing it with the learned potential PET-OMat", "space_group": "Cmmm", "cell": {"a": 2.922, "b": 17.393, "c": 2.965}, "sites": [["Cr", "2a", 0, 0, 0], ["Cr", "4i", 0, 0.1855, 0], ["Al", "4j", 0, 0.4092, 0.5], ["B", "4j", 0, 0.2781, 0.5]]}}, "notes_on_the_results": {"notes": ["The formation energy is relative to antiferromagnetic bcc Cr, fcc Al and α-rhombohedral B."]}, "run_times": {"relaxation_and_ground_state": ["r²SCAN single point, 27 runs: from 6 s (7 atoms, 120 k-points, spin-polarised) to 1.9 min (14 atoms, 648 k-points, spin-polarised) on 4 vCPUs, summing to 9.0 min.", "r²SCAN relaxation, 8 runs (spin-polarised): from 18 s (7 atoms, 640 k-points, 6 steps) to 79 s (14 atoms, 240 k-points, 9 steps) on 4 vCPUs, summing to 4.9 min.", "r²SCAN single point, 6 runs (spin-polarised, light settings): from 23 s to 3.3 min (both of those: 14 atoms, 240 k-points) on 4 vCPUs, summing to 8.5 min.", "r²SCAN single point with band energies (14 atoms, 648 k-points, bands at 430 k-points, spin-polarised): 5 s on one H100 GPU.", "Together these used 89 vCPU-minutes and 5 s of an H100."]}}